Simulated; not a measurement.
{"formula": "K6YbBr8", "space_group": "Fm-3m", "property": "band gap", "method": {"name": "HSE06, without phonons or spin–orbit coupling, but for the values that name the coupling", "program": "dft", "known_error": "In our tests on two compounds of divalent ytterbium, HSE06's gap without spin–orbit coupling was 0.3 and 0.85 eV narrower than the measured one."}, "notes": ["The change that spin–orbit coupling makes to the gap is from HSE06 made self-consistent with it.", "HSE06 puts ytterbium's filled 4f levels too high, so a gap that starts from them is too narrow, and far too narrow with the coupling.", "The remaining notes are on the crystal's structure and ground state.", "r²SCAN binds trivalent Yb too weakly, by about 0.6 eV for each Yb atom beyond its usual error, and divalent YbCl₂ by 0.4, in our tests against measurement.", "r²SCAN puts ytterbium's filled 4f states too high, so the real gap may be much wider than r²SCAN's.", "The ground state's two gaps alone don't show whether spin–orbit coupling has inverted the bands."], "values": {"band_gap_eV": 2.78, "gap_type": "direct", "valence_top_at": "Γ", "conduction_bottom_at": "Γ", "least_direct_gap_eV": 2.78, "band_gap_with_spin_orbit_eV": 2.14, "least_direct_gap_with_spin_orbit_eV": 2.14}, "structure": {"cell": {"a": 12.995}, "sites": [["K", "24d", 0, 0.25, 0.25], ["Yb", "4a", 0, 0, 0], ["Br", "8c", 0.25, 0.25, 0.25], ["Br", "24e", 0.2238, 0, 0]], "relaxed_in": "r²SCAN+rVV10", "starting_structure": "a guess, made by putting other elements into another crystal's structure, and relaxing or resizing it with learned potentials"}, "ground_state": {"method": "r²SCAN+rVV10", "program": "dft", "energy_above_hull_meV_per_atom": 10, "band_gap_eV": 0.56, "band_gap_with_spin_orbit_eV": 0.11, "magnetic_order": "none"}, "run_times": {"this_property": ["HSE06 single point with band energies, 2 runs (15 atoms): 69 s (16 k-points, bands at 2 k-points) and 95 s (3×3×3 k-mesh, bands at 3 k-points) on 16 vCPUs (Intel Xeon).", "HSE06+SOC single point (15 atoms, 3×3×3 k-mesh): 3.0 min on 32 vCPUs (Intel Xeon).", "Together these used 2.3 vCPU-hours."]}}